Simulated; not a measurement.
{"title": "Diffusion of Rh through NiAl, by Ni vacancies", "series": ["Guests in NiAl, on the Ni site", "Rh in intermetallic compounds, on a host atom's site"], "method": "Plane-wave PAW DFT in our DFT code, in a neutral periodic cell of the ideal crystal, of fixed size, at 0 K, with no zero-point energy or spin–orbit coupling. The learned potential PET-OMat-S 1.0 proposed starting structures, and gives none of the values. r²SCAN relaxed them with quicker settings: a 2×2×2 k-mesh, a smearing of 0.2 eV, coarser grids, larger cores for a host's late metals, and plane waves that fade out around 390 eV. r²SCAN's energies are single points at those structures, on a 6×6×6 mesh (interpolated from a coarser one) with that cutoff at 510 eV and a search for lower electronic and magnetic states, and are extrapolated from a smearing of 0.1 eV to none. PBEsol, RPBE and optB86b-vdW gave single points on the coarse mesh, with spin only where r²SCAN has moments and with those structures stretched to each one's own lattice, and take r²SCAN's correction for the mesh.", "search": "The potential found 9 forms and tried 46 paths between them. r²SCAN then made 7 relaxations, screened the saddles that could matter by single points, and made 3 climbing-image elastic bands, from bent starts. No saddle's vibrations were calculated. The search allows one vacancy, within 5.2 Å of the guest, and at most one host atom on a wrong site, so it leaves out clusters of vacancies. This is diffusion through the perfect lattice, while in a real film grain boundaries are often much faster.", "definitions": "The migration barrier is the highest saddle of the lowest path found on which the guest can travel without end, over the defect's lowest form. The pair has to travel as a whole, so the vacancy must also get round the guest, or leave it and come back. A binding energy is positive where the two attract. The activation energies are the highest saddle over the lone guest on its site, with and without the cost of making the vacancy, and hold at low temperature while few guests are paired. But where a vacancy costs less than the binding energy, most guests on these sites are paired in equilibrium, so the one with equilibrium vacancies counts from the pair, and equals the migration barrier. Clusters aren't allowed for. A guest that prefers another sort of site has to pay that difference too. A removed host atom goes to a reservoir at either of two limits. Each is where the host meets that pure element (face-centred cubic Ni; face-centred cubic Al) or, if that comes first, where the other element's vacancies cost nothing. Each method has its own limits, which are named as in r²SCAN. These are outer bounds, which ignore antisites, the host's other compounds and any that the guest would form. A relaxation volume is by how much the defect would swell a free crystal, and directions are on the conventional cell's three axes.", "known_errors": "Against measurements, the main method's activation energies with equilibrium vacancies, taken at a pure element's chemical potential or midway between the two and not at these records' narrower limits, were 51% off on average (2.25 eV, and at worst 101% too high, for Mo in MoSi₂) for 10 cases in TiC, ZrC, NbC, NiAl, MoSi₂, TiSi₂, CoSi₂ and TiN, and 9 were too high. That misses our mark for the values. The other functionals erred alike. The cell's size and the search's limits explain a part. The rest, which wasn't tested, is probably that real samples are off stoichiometry, and diffuse by clusters of defects or along boundaries. So diffusion in a real film may be many decades faster. The barrier wasn't checked apart from the other terms. In tests, a final mesh 1.6 times as dense moved 9 barriers by 0.01 eV on average (0.4% of their size, and 0.03 eV at most), and 21 vacancies' formation energies by 0.03 eV on average (1.4% of their size, and 0.13 eV at most). Cells of twice the size moved 14 barriers by 0.09 eV on average (3.0% of their size, and 0.39 eV at most), and 12 vacancies' formation energies by 0.07 eV on average (2.3% of their size, and 0.29 eV at most). VASP in our DFT code's place moved 7 barriers by 0.01 eV on average (0.3% of their size, and 0.02 eV at most), and 4 vacancies' formation energies by 0.01 eV on average (0.3% of their size, and 0.02 eV at most). The search can miss a lower path or form. Of 53 routes that a test searched again, twice as hard and with other potentials, 4 ended with a saddle or a resting form over 0.1 eV lower, and 2 with one that much higher, by up to 23% of the barrier. Binding energies are less sure in proportion. The denser mesh moved 7 of them by 0.03 eV on average (9% of their size, and 0.06 eV at most), and the larger cells moved 10 by 0.04 eV (10%, and 0.14 eV at most).", "host": {"name": "NiAl", "structure": "CsCl type", "space_group": "Pm-3m (221)", "r²SCAN lattice constants, Å": [2.864, 2.864, 2.864], "r²SCAN bulk modulus, GPa": 176, "supercell": "108 sites, at least 12.15 Å from their images", "formation energy, eV per atom": {"r²SCAN": -0.67, "PBEsol": -0.67, "RPBE": -0.64, "optB86b-vdW": -0.66}, "r²SCAN mean Bader charges, e": {"Ni": -1.94, "Al": 1.94}, "r²SCAN chemical potentials, in eV from the pure elements'": {"Ni-rich": {"Ni": 0.0, "Al": -1.35}, "Al-rich (where Ni vacancies cost nothing)": {"Ni": -1.06, "Al": -0.29}}}, "values": {"migration barrier, eV": {"r²SCAN": 3.18, "PBEsol": 3.08, "RPBE": 2.81, "optB86b-vdW": 2.93}, "vacancy's formation energy, eV": {"against pure Ni": {"r²SCAN": 1.06, "PBEsol": 1.12, "RPBE": 1.04, "optB86b-vdW": 1.06}, "Ni-rich": {"r²SCAN": 1.06, "PBEsol": 1.12, "RPBE": 1.04, "optB86b-vdW": 1.06}, "Al-rich (where Ni vacancies cost nothing)": {"r²SCAN": 0.0, "PBEsol": 0.0, "RPBE": 0.0, "optB86b-vdW": 0.0}}, "activation energy with equilibrium vacancies, eV": {"Ni-rich": {"r²SCAN": 4.21, "PBEsol": 4.17, "RPBE": 3.82, "optB86b-vdW": 3.97}, "Al-rich (where Ni vacancies cost nothing)": {"r²SCAN": 3.18, "PBEsol": 3.08, "RPBE": 2.81, "optB86b-vdW": 2.93}}, "binding energy of the lowest pair, eV": {"r²SCAN": 0.03, "PBEsol": 0.03, "RPBE": 0.02, "optB86b-vdW": 0.03}, "activation energy at a fixed concentration of vacancies, eV": {"r²SCAN": 3.15, "PBEsol": 3.05, "RPBE": 2.78, "optB86b-vdW": 2.9}, "r²SCAN binding energy of a pair 4.96 Å apart, eV": 0.01, "the path's highest hop that moves the guest": {"in which": "the guest moves 2.94 Å", "its top over the lowest pair, eV": {"r²SCAN": 3.18, "PBEsol": 3.08, "RPBE": 2.81, "optB86b-vdW": 2.93}}, "directions": "That barrier is for travel in all three dimensions.", "agreement": "r²SCAN, PBEsol, RPBE and optB86b-vdW put the migration barrier from 2.81 to 3.18 eV, a spread of 12% of r²SCAN's value."}, "rates": {"about": "Each is log₁₀ of a rate in s⁻¹, as ν exp(−E/kT) with that functional's energy. ν is 4.2 THz, the frequency in a sine-shaped well of the limiting hop's r²SCAN height, length and mass. That leaves out the entropy and the number of equivalent hops, which can add two or more decades, and an error of 0.1 eV is 0.75 decades at 400 °C.", "one pair's passages over the highest saddle": {"100 °C": {"r²SCAN": -30.4, "PBEsol": -29.0, "RPBE": -25.3, "optB86b-vdW": -26.9}, "400 °C": {"r²SCAN": -11.2, "PBEsol": -10.5, "RPBE": -8.4, "optB86b-vdW": -9.3}, "800 °C": {"r²SCAN": -2.3, "PBEsol": -1.9, "RPBE": -0.6, "optB86b-vdW": -1.1}}}, "the lowest form, in r²SCAN": {"form": "The guest is on a site of Ni, 0.02 Å from its centre. Empty site: Ni (4.0 Å from the guest).", "guest's nearest atoms' distances, Å": {"Al": [2.52, 2.52, 2.52, 2.52, 2.52, 2.52, 2.53, 2.53], "Ni": [2.85, 2.85, 2.86, 2.86, 2.87, 2.87]}, "guest's Bader charge, e": -2.83, "guest's Bader volume, Å³": 23.4, "guest's moment, μB": 0.0, "relaxation volume, Å³": 0.7, "atoms around the guest (x y z from it, Å)": "Al 1.44 -1.46 -1.47; Al -1.47 -1.46 1.44; Al -1.47 1.46 1.44; Al 1.44 1.46 -1.47; Al 1.48 -1.42 1.48; Al 1.47 1.42 1.48; Al -1.47 -1.45 -1.47; Al -1.47 1.45 -1.47; Ni 2.85 0.00 -0.05; Ni -0.05 0.00 2.85; Ni -0.01 2.86 -0.01; Ni -0.01 -2.86 -0.01; Ni -0.01 0.00 -2.87; Ni -2.87 0.00 -0.02"}, "the highest saddle, in r²SCAN": {"on a hop in which": "the guest moves 2.94 Å", "guest's nearest atoms' distances, Å": {"Al": [2.31, 2.32, 2.32, 2.32]}, "guest's moment, μB": 0.0, "relaxation volume, Å³": 5.9, "atoms around the guest (x y z from it, Å)": "Al -1.64 1.63 0.00; Al 1.65 1.63 0.00; Al -1.63 -1.65 0.00; Al 1.64 -1.65 0.00; Ni 0.01 2.87 -1.40; Ni 0.01 2.87 1.40; Ni -2.88 -0.01 -1.40; Ni -2.88 -0.02 1.40; Ni 2.89 -0.01 1.40; Ni 2.89 -0.01 -1.40; Ni 0.01 -2.90 -1.40; Ni 0.01 -2.90 1.40; Al -1.39 1.38 -2.79; Al -1.39 1.38 2.79; Al 1.41 1.38 -2.79; Al 1.41 1.38 2.79; Al -1.39 -1.41 -2.79; Al -1.39 -1.41 2.79; Al 1.41 -1.41 2.79; Al 1.41 -1.41 -2.79"}, "path": {"about": "Energies here are r²SCAN's with the quicker settings, over form A, which is the lowest with the final ones. These hops can be repeated without end, and each round advances the guest by 1.65 Å along [1 -1 -1] on average.", "forms": {"A": {"energy, eV": 0.0, "form": "The guest is on a site of Ni, 0.02 Å from its centre. Empty site: Ni (4.0 Å from the guest)."}, "B": {"energy, eV": 0.0, "form": "The guest is on a site of Ni, 0.04 Å from its centre. Empty site: Ni (2.9 Å from the guest)."}}, "hops": [{"from": "A", "to": "B", "in which": "an atom of Ni moves 2.96 Å", "top, eV": 2.83}, {"from": "B", "to": "B", "in which": "the guest moves 2.94 Å", "top, eV": 3.19}, {"from": "B", "to": "A", "in which": "an atom of Ni moves 2.96 Å", "top, eV": 2.83}]}, "run_times": ["r²SCAN relaxation of the perfect supercell, in our DFT code (108 atoms): 32 s on 16 vCPUs (AMD EPYC).", "r²SCAN single points at the full cutoff, on the fine mesh with a search for lower electronic states, and on the coarse mesh, in our DFT code, 5 runs (107 to 108 atoms): 1,017 to 3,356 s each on 16 vCPUs (AMD EPYC, Intel Xeon).", "single points in PBEsol, RPBE, optB86b-vdW, in our DFT code, 4 runs (107 to 108 atoms): 82 to 638 s each on 8 vCPUs (AMD EPYC, Intel Xeon).", "relaxations of a reference crystal or molecule in each functional, in our DFT code, 8 runs (1 to 2 atoms): 6 to 23 s each on 8 vCPUs (AMD EPYC, Intel Xeon).", "a search for forms and paths with the learned potential PET-OMat-S 1.0, which only proposes structures (107 atoms): 1,012 s on 8 vCPUs (AMD EPYC).", "a stretch of the search for the lowest path, which is many r²SCAN relaxations and elastic bands, in our DFT code (107 atoms): 746 s on 16 vCPUs (AMD EPYC).", "r²SCAN single points at the full cutoff, on the fine mesh with a search for lower electronic states, and on the coarse mesh, in our DFT code (107 atoms): 1,285 s on 32 vCPUs (Intel Xeon).", "a search for single sites' forms with the learned potential PET-OMat-S 1.0, which only proposes structures, 2 runs (107 to 108 atoms): 54 to 409 s each on 4 vCPUs (AMD EPYC).", "r²SCAN relaxations of one site, in our DFT code, 2 runs (107 to 108 atoms): 25 to 68 s each on 8 vCPUs (AMD EPYC)."]}